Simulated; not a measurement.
{"series": "Permittivity and gap: perovskite SrTiO₃ with 1 M for Sr and 1 Sc for Ti in 8 formula units, with its cations in a quasi-random order, stress-free", "what_changes": "M", "about": "These values are gathered from the members' own records, and the series may have further members that aren't given here. A pair of members is compared in the methods that have both. The methods disagree on it if two put it in opposite orders, each by more than any stated margin, and it's otherwise too close to tell if one is within that margin. Signs are counted likewise. A percentage is null where the mean size is within the margin. Agreement between methods doesn't show that they're right.", "quantities": [{"quantity": "1000 over the mean static permittivity", "methods_and_checks": ["DFT in VASP at 0 K, in small ordered cells, from structures that the learned potential PET-MAD proposed. Each functional has its own relaxations. A ferroelectric cell's permittivity is that of one frozen domain. So a dopant or strain that makes it more polar can lower it here, and yet raise it at room temperature, by bringing the Curie point nearer. No such permittivity has a check against measurements. Of the checks against measurements that bear on such cells, r²SCAN+rVV10 passed 2 and missed 3, as the members' records say. It missed the check of changes with doping and alloying. A doped cell is one arrangement in one shape of cell, either of which can decide the sign of a change. Undoped SrTiO₃ is slightly ferroelectric here in r²SCAN+rVV10 and PBEsol, but not in the LDA, so a change that undoes this can raise its permittivity. The real crystal isn't polar even when cold, because of its ions' quantum motion, which is left out here."], "members": [{"member": "Bi", "note": "By formal charges, its ions' shifts give a polarisation in µC/cm² of 25.2 in r²SCAN+rVV10, 26.5 in PBEsol and 23.4 in the LDA. Its own record lists a doubt.", "r²SCAN+rVV10": 14.2, "PBEsol": 15.3, "LDA": 14.2}, {"member": "La", "note": "By formal charges, its ions' shifts give a polarisation in µC/cm² of 13.2 in r²SCAN+rVV10, 16.6 in PBEsol and 11.4 in the LDA. Its own record lists a doubt.", "r²SCAN+rVV10": 7.7, "PBEsol": 9.5, "LDA": 7.0}], "agreement": {"margin": 0.4, "all methods": {"on_each_member's_sign": {"agree": 2, "disagree": 0}, "on_each_pair's_order": {"agree": 1, "disagree": 0}}, "PBEsol against r²SCAN+rVV10": {"on_each_member's_sign": {"agree": 2, "disagree": 0}, "on_each_pair's_order": {"agree": 1, "disagree": 0}, "mean_difference": 1.45, "mean_absolute_difference_as_percent_of_the_mean_size": 13.2, "mean_absolute_difference_in_changes_between_members_as_percent_of_their_mean_size": 10.8}, "LDA against r²SCAN+rVV10": {"on_each_member's_sign": {"agree": 2, "disagree": 0}, "on_each_pair's_order": {"agree": 1, "disagree": 0}, "mean_difference": -0.35, "mean_absolute_difference_as_percent_of_the_mean_size": 3.2, "mean_absolute_difference_in_changes_between_members_as_percent_of_their_mean_size": 10.8}}}, {"quantity": "the permittivity between fields of ±1 MV/cm along the most polarisable axis", "methods_and_checks": ["DFT in VASP at 0 K, in small ordered cells, from structures that the learned potential PET-MAD proposed. Each functional has its own relaxations. Of the checks against measurements that bear on such cells, r²SCAN+rVV10 passed none and missed 1, as the members' records say. A doped cell is one arrangement in one shape of cell, either of which can decide the sign of a change."], "members": [{"member": "Bi", "note": "Its own record lists a doubt.", "r²SCAN+rVV10": 79.7, "PBEsol": 71.3, "LDA": 78.1}, {"member": "La", "note": "The field switches it in every functional. Its own record lists a doubt.", "r²SCAN+rVV10": 215.0, "PBEsol": 228.0, "LDA": 189.0}], "agreement": {"margin": 5.7, "all methods": {"on_each_member's_sign": {"agree": 2, "disagree": 0}, "on_each_pair's_order": {"agree": 1, "disagree": 0}}, "PBEsol against r²SCAN+rVV10": {"on_each_member's_sign": {"agree": 2, "disagree": 0}, "on_each_pair's_order": {"agree": 1, "disagree": 0}, "mean_difference": 2.3, "mean_absolute_difference_as_percent_of_the_mean_size": 7.3, "mean_absolute_difference_in_changes_between_members_as_percent_of_their_mean_size": 15.8}, "LDA against r²SCAN+rVV10": {"on_each_member's_sign": {"agree": 2, "disagree": 0}, "on_each_pair's_order": {"agree": 1, "disagree": 0}, "mean_difference": -13.8, "mean_absolute_difference_as_percent_of_the_mean_size": 9.4, "mean_absolute_difference_in_changes_between_members_as_percent_of_their_mean_size": 18.0}}}, {"quantity": "the gap, in eV", "methods_and_checks": ["DFT in VASP at 0 K, in small ordered cells, from structures that the learned potential PET-MAD proposed. Each functional has its own relaxations, but for the hybrids and any G₀W₀, which are on the r²SCAN+rVV10 structures. Of the checks against measurements that bear on such cells, HSE06 passed 1 and missed none, as the members' records say. A doped cell is one arrangement in one shape of cell, either of which can decide the sign of a change."], "members": [{"member": "Bi", "note": "Its own record lists a doubt.", "r²SCAN+rVV10": 2.8, "PBEsol": 2.44, "LDA": 2.34, "HSE06": 3.93, "dielectric-dependent hybrid": 3.96}, {"member": "La", "note": "Its own record lists a doubt.", "r²SCAN+rVV10": 2.58, "PBEsol": 2.26, "LDA": 2.14, "HSE06": 3.72, "dielectric-dependent hybrid": 3.72}], "agreement": {"margin": 0.02, "all methods": {"on_each_member's_sign": {"agree": 2, "disagree": 0}, "on_each_pair's_order": {"agree": 1, "disagree": 0}}, "PBEsol against r²SCAN+rVV10": {"on_each_member's_sign": {"agree": 2, "disagree": 0}, "on_each_pair's_order": {"agree": 1, "disagree": 0}, "mean_difference": -0.34, "mean_absolute_difference_as_percent_of_the_mean_size": 12.6, "mean_absolute_difference_in_changes_between_members_as_percent_of_their_mean_size": 18.2}, "LDA against r²SCAN+rVV10": {"on_each_member's_sign": {"agree": 2, "disagree": 0}, "on_each_pair's_order": {"agree": 1, "disagree": 0}, "mean_difference": -0.45, "mean_absolute_difference_as_percent_of_the_mean_size": 16.7, "mean_absolute_difference_in_changes_between_members_as_percent_of_their_mean_size": 9.1}, "HSE06 against r²SCAN+rVV10": {"on_each_member's_sign": {"agree": 2, "disagree": 0}, "on_each_pair's_order": {"agree": 1, "disagree": 0}, "mean_difference": 1.14, "mean_absolute_difference_as_percent_of_the_mean_size": 42.2, "mean_absolute_difference_in_changes_between_members_as_percent_of_their_mean_size": 4.5}, "dielectric-dependent hybrid against r²SCAN+rVV10": {"on_each_member's_sign": {"agree": 2, "disagree": 0}, "on_each_pair's_order": {"agree": 1, "disagree": 0}, "mean_difference": 1.15, "mean_absolute_difference_as_percent_of_the_mean_size": 42.8, "mean_absolute_difference_in_changes_between_members_as_percent_of_their_mean_size": 9.1}}}]}